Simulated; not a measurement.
{"formula": "NaGdTeS", "space_group": "R3m", "property": "refractive index and optical absorption", "method": {"name": "r²SCAN+rVV10 by independent particles, moved to HSE06's gap, without excitons, local fields, phonons or spin–orbit coupling", "program": "dft", "known_error": "We have no test on magnets, and in our tests on 54 other crystals with direct gaps over 1.2 eV, it missed the refractive index measured below the gap by 3% on average."}, "notes": ["In a magnet one shift for all transitions is crude, and those within an ion's own shell, which colour many such crystals, are missing. If p, d or f levels of Te form a band edge, spin–orbit coupling mixes them, which can brighten a weak or forbidden transition, though not one that parity forbids, and can shrink the spread between polarisations. r²SCAN+rVV10 misplaces the f levels of Gd, so the transitions from or to them are unreliable.", "Spin–orbit coupling, which is left out, narrows the band gap by an estimated 0.22 eV, and may move the onsets by as much.", "The onsets share the error of HSE06's gap. In our tests on 150 semiconductors to which it gave 1 to 4 eV, HSE06 missed the measured gap by 0.3 eV on average, and was up to about 1 eV too narrow in ionic ones.", "The remaining notes are on the crystal's structure and ground state.", "The gap in r²SCAN+rVV10 is typically 20 to 30% too narrow, by our tests.", "With spin–orbit coupling a gap in r²SCAN+rVV10 is usually too narrow, so it needn't be nearer the real one than the gap without.", "r²SCAN+rVV10 can choose the wrong magnetic order, or give one to a crystal that really has none."], "caution": "Some of these results are doubtful; see the notes after them.", "structure": {"cell": {"a": 4.206, "c": 21.102}, "sites": [["Na", "3a", 0, 0, 0], ["Gd", "3a", 0, 0, 0.4826], ["Te", "3a", 0, 0, 0.2388], ["S", "3a", 0, 0, 0.7498]], "relaxed_in": "r²SCAN+rVV10", "starting_structure": "a calculated one from the Open Quantum Materials Database"}, "values": {"refractive_index_at_long_wavelengths": 2.53, "electronic_permittivity": 6.39, "refractive_index_at_589_nm": 2.85, "refractive_index_at_589_nm_by_polarisation": {"across c": 2.96, "along c": 2.61}, "birefringence_at_long_wavelengths": 0.176, "birefringence_at_589_nm": 0.353, "abbe_number": null, "onset_of_direct_absorption_at_1_per_μm_eV": 2.44, "onset_above_band_gap_eV": 0.54, "onset_of_direct_absorption_at_10_per_μm_eV": 2.76, "direct_absorption_at_589_nm_per_μm": 0, "efficiency_of_an_ideal_solar_cell_0.5_μm_thick_by_direct_absorption_percent": 10.3}, "ground_state": {"method": "r²SCAN+rVV10", "program": "dft", "energy_above_hull_meV_per_atom": 36, "magnetic_order": "antiferromagnetic"}, "notes_on_the_results": {"notes": ["Every transition is moved up by 0.35 eV, which makes the least direct gap 1.90 eV, as in HSE06. That is also its band gap.", "The transition across r²SCAN+rVV10's least direct gap is forbidden or nearly so: its Kane energy 2|p|²/m is under 0.01 eV. The first transition at that point whose mean Kane energy is 1 eV or more lies 0.87 eV higher.", "Direct absorption that is under 1 per μm, but can still matter in a thick piece, begins at the least direct gap of 1.90 eV.", "Some polarisation reaches 1 per μm at 2.42 eV, and at 2.60 eV all of them do, a spread of 0.18 eV. By axis, it is first reached at 2.42 eV across c and 2.60 eV along c.", "Up to 9 eV, the mean ε₂, smoothed by 0.1 eV, has peaks of 8.3 at 3.3 eV and 8.5 at 6.6 eV.", "The mean index rises by 0.4863 from 656 to 486 nm, for an Abbe number of 3.8, which doesn't count, since the crystal absorbs at or near those wavelengths.", "Sunlight (AM1.5G) offers 17.0 mA/cm² above the band gap of 1.90 eV, of which a film 500 nm thick on a mirror, with no reflection at its front, absorbs 7.1. With only the radiative loss of a perfect absorber with that gap, a film's efficiency would be 10.3%.", "The order of its spins splits polarisations that the given structure makes alike, so the spread of the onsets is unsure, and the birefringence may owe something to that order."]}, "run_times": {"this_property": ["HSE06 single point with band energies (16 atoms, 20 k-points, bands at 6 k-points, spin-polarised): 2.6 min on 16 vCPUs (Intel Xeon).", "PBEsol+U single point (16 atoms, 6 k-points, spin-polarised): 17 s on 4 vCPUs (Intel Xeon).", "HSE06 single point (16 atoms, 20 k-points, spin-polarised): 72 s on 16 vCPUs (Intel Xeon).", "r²SCAN+rVV10 single point with independent-particle optics (16 atoms, 128 k-points, 64-point k-mesh for the optics, 224 bands, k·p interpolation between the k-points, spin-polarised): 5.8 min on 16 vCPUs (Intel Xeon).", "r²SCAN+rVV10 single point with independent-particle optics (16 atoms, 128 k-points, 1 k-point for the optics, 77 empty bands, spin-polarised): 95 s on 16 vCPUs (Intel Xeon).", "Together these used 3.0 vCPU-hours."]}}